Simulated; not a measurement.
{"formula": "La4Ga2Sn5", "space_group": "P2/m", "property": "plasma frequency and Fermi velocity", "method": {"name": "r²SCAN", "program": "The DFT code and BoltzTraP2 26.3.1", "known_error": "In our tests on 28 metals, its plasma frequencies missed the measured ones by 13% in the median and were mostly too high, most of all in the magnets Fe and FeSn, at 1.7 and 2.6 times the measured."}, "notes": ["BoltzTraP2 interpolated the bands from 10353 irreducible k-points. The sums over the Fermi surface are at 300 K, without spin–orbit coupling. The plasma frequency is Drude's, unscreened. All electrons are taken to have one mean free path λ, which isn't calculated. Correlations that make electrons heavier are left out."], "values": {"plasma_frequency_eV": 2.91, "rms_fermi_velocity_1e5_m_per_s": 5.52, "resistivity_times_mean_free_path_1e-16_ohm_m2": 33.9, "lowest_plasma_frequency_eV": 2.41, "highest_plasma_frequency_eV": 3.66, "resistivity_times_mean_free_path_along_best_axis_1e-16_ohm_m2": 24.4, "resistivity_times_mean_free_path_along_worst_axis_1e-16_ohm_m2": 42.5}, "structure": {"cell": {"a": 7.62, "b": 4.627, "c": 8.91, "beta": 90.34}, "sites": [["La", "2m", 0.2567, 0, 0.6093], ["La", "2m", 0.2751, 0, 0.1355], ["Ga", "2n", 0.417, 0.5, 0.3797], ["Sn", "1b", 0, 0.5, 0], ["Sn", "2n", 0.0628, 0.5, 0.3453], ["Sn", "2n", 0.3811, 0.5, 0.8698]], "relaxed_in": "r²SCAN", "starting_structure": "a calculated one from the Alexandria database"}, "ground_state": {"method": "r²SCAN", "program": "dft", "energy_above_hull_meV_per_atom": 10, "magnetic_order": "none"}, "notes_on_the_results": {"notes": ["The plasma frequency is 3.66 eV at 2° from c, 2.50 at 2° from the normal to the bc plane and 2.41 along b, with a root mean square of 2.91. On their own k-mesh, these sums have 0.30 states per eV and atom at the Fermi level.", "The resistivity times λ is 24.4 × 10⁻¹⁶ Ω m² at 2° from c, 42.0 along b and 42.5 at 2° from the normal to the bc plane, with a harmonic mean of 33.9."]}, "run_times": {"this_property": ["r²SCAN single point with band energies, 16 runs (11 atoms, 144 k-points): from 16 s (bands at 72 k-points) to 1.8 min (bands at 1,856 k-points) on 16 vCPUs (AMD EPYC), summing to 15 min.", "BoltzTraP2, band interpolation and Boltzmann transport, 4 runs (11 atoms, 6 bands): from 3 s (72 irreducible k-points) to 12 s (1,342 irreducible k-points) on 4 vCPUs (AMD EPYC), summing to 23 s.", "BoltzTraP2, band interpolation and Boltzmann transport, 2 runs (11 atoms, 6 bands): 32 s (3,712 irreducible k-points) and 6.5 min (10,353 irreducible k-points) on 32 vCPUs (AMD EPYC).", "Together these used 7.8 vCPU-hours."]}}